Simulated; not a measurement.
{"formula": "MnP4O12", "space_group": "P2_1/c", "property": "electric field gradients and quadrupole couplings", "method": {"name": "r²SCAN+U (U = 1.7 eV on Mn)", "program": "dft", "known_error": "In our tests on 74 crystals, none a known magnet or with a U, 83 quadrupole couplings lay typically 10% from the measured ones, but small ones can be far off, and in four salts with nearly degenerate d orbitals Fe's Mössbauer splittings were mostly 1.6 to 3 times too large."}, "notes": ["The gradients are for atoms at rest. Vzz is the tensor's principal value of largest size. A coupling is the size of eQVzz/h, for the isotope's tabulated quadrupole moment Q (Stone, IAEA, INDC(NDS)-0833, 2021). A site's number counts its element's sites in the structure's order.", "The gradients are those of the magnetic state, whose order, uneven filling of the orbitals or slight distortion can give a site a gradient or an asymmetry that the structure's symmetry forbids. Where it makes a site's atoms differ, the largest is given. An NQR line leaves out the hyperfine field of that order, which would split it.", "The remaining notes are on the crystal's structure and ground state.", "In our tests on oxides, the gap in r²SCAN with a U missed measured ones by 0.5 eV on average, and was about as often too wide as too narrow.", "r²SCAN+U can choose the wrong magnetic order, or give one to a crystal that really has none."], "caution": "The crystal's structure or ground state is in some doubt; see the notes after the results.", "structure": {"cell": {"a": 7, "b": 8.643, "c": 8.283, "beta": 125.56}, "sites": [["Mn", "2a", 0, 0, 0], ["P", "4e", 0.2086, 0.2422, 0.3485], ["P", "4e", 0.4533, 0.0667, 0.7417], ["O", "4e", 0.0201, 0.172, 0.1507], ["O", "4e", 0.1252, 0.1153, 0.892], ["O", "4e", 0.2985, 0.5723, 0.7043], ["O", "4e", 0.2986, 0.1156, 0.5105], ["O", "4e", 0.3588, 0.5737, 0.2665], ["O", "4e", 0.4254, 0.2154, 0.8448]], "relaxed_in": "r²SCAN+U (U = 1.7 eV on Mn)", "starting_structure": "a calculated one from the Alexandria database"}, "values": {"sites": {"Mn": {"Vzz_1e21_V_per_m2": -1.72, "asymmetry": 0.78, "Vzz_axis": "towards a neighbouring O", "isotope": "55Mn", "quadrupole_coupling_size_MHz": 13.7, "highest_NQR_line_MHz": 3.76}, "P1": {"Vzz_1e21_V_per_m2": -4.29, "asymmetry": 0.3}, "P2": {"Vzz_1e21_V_per_m2": -8.22, "asymmetry": 0.63}, "O1": {"Vzz_1e21_V_per_m2": 11.3, "asymmetry": 0.44, "isotope": "17O", "quadrupole_coupling_size_MHz": 7.01, "highest_NQR_line_MHz": 2.03}, "O2": {"Vzz_1e21_V_per_m2": 12.5, "asymmetry": 0.11, "isotope": "17O", "quadrupole_coupling_size_MHz": 7.76, "highest_NQR_line_MHz": 2.32}, "O3": {"Vzz_1e21_V_per_m2": 11.4, "asymmetry": 0.38, "isotope": "17O", "quadrupole_coupling_size_MHz": 7.07, "highest_NQR_line_MHz": 2.06}, "O4": {"Vzz_1e21_V_per_m2": 15.0, "asymmetry": 0.12, "isotope": "17O", "quadrupole_coupling_size_MHz": 9.26, "highest_NQR_line_MHz": 2.77}, "O5": {"Vzz_1e21_V_per_m2": 7.17, "asymmetry": 0.2, "isotope": "17O", "quadrupole_coupling_size_MHz": 4.44, "highest_NQR_line_MHz": 1.32}, "O6": {"Vzz_1e21_V_per_m2": 13.7, "asymmetry": 0.5, "isotope": "17O", "quadrupole_coupling_size_MHz": 8.51, "highest_NQR_line_MHz": 2.44}}}, "ground_state": {"method": "r²SCAN+U", "program": "dft", "energy_above_hull_meV_per_atom": 41, "magnetic_order": "ferromagnetic", "kind_of_order_is_decided_in_this_method": false}, "notes_on_the_results": {"notes": ["By Löwdin's projections, Mn's d orbitals hold 4.85 electrons, and dxy + dx²−y² − (dxz + dyz)/2 − dz² is −0.03, with z along the axis of Vzz. These counts move charge from anions to cations, so they compare only between sites with like neighbours, and to about 0.03 electron. A positive imbalance makes Vzz more positive, but uneven p orbitals, which aren't counted, often outweigh it.", "The remaining notes are on the crystal's structure and ground state.", "Another structure of this formula, one from the Materials Project in space group Pbcn, lies 10 meV per atom below the crystal.", "The magnetic order is undecided, since the lowest states are too close to rank with confidence."]}, "run_times": {"this_property": ["r²SCAN+U single point with electric field gradients (34 atoms, 192 k-points, spin-polarised): 77 s on 16 vCPUs (AMD EPYC).", "r²SCAN+U single point (34 atoms, 192 k-points, spin-polarised): 1.8 min on 16 vCPUs (AMD EPYC).", "Together these used 49 vCPU-minutes."]}}